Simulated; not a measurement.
{"formula": "La2NpO6", "space_group": "C2/m", "property": "magnetic ground state among collinear orders", "method": {"name": "r²SCAN", "program": "dft", "known_error": "On compounds of Ce, Yb and the actinides in our tests, it told rightly whether a magnet has a net moment or is an antiferromagnet in 29 of 41, and gave moments to 30 of 43 that have no magnetic order."}, "notes": ["The moments are spins alone, and a site's is that within a sphere whose radius is about 0.4 of its atom's shortest bond.", "A label such as O1 counts that element's sites, in the structure's order.", "The values with spin–orbit coupling rest on a further run, with no atom moved and the spins started along c. All the others leave it out. A small change in an actinide's spin doesn't show that the coupling matters little.", "The crystal lies 26 meV per atom above another structure of this formula, one built by analogy with a form of La₂MoO₆, in space group Cc.", "A partly filled 5f shell has several states in r²SCAN, and a calculation can end in one that is up to 0.1 eV per atom above the lowest, with another gap and another ranking of the magnetic orders. An order of the 5f electrons can distort a crystal far more here than it really does: in our tests it strained a cubic one by 3.5%.", "The moments on neptunium are the spins alone, without the orbital moment, which opposes the spin and is usually as large or larger. The real moments on neptunium, and their order, may be quite different, or they may vanish.", "r²SCAN puts the filled 5f levels of neptunium too high and the empty ones too low, so the real gap may be much wider than r²SCAN's, as it was by 1.5 to 2 eV in our tests of three dioxides.", "With spin–orbit coupling a gap in r²SCAN is usually too narrow, so it needn't be nearer the real one than the gap without."], "caution": "Some of these results are doubtful; see the notes after them.", "values": {"magnetic_order": "ferromagnetic", "kind_of_order_is_decided_in_this_method": false, "net_moment_μB_per_formula_unit": 1.0, "magnetisation_T": 0.09, "site_moments_μB": {"Np": 0.96, "O1": -0.05, "O2": -0.06}, "with_spin_orbit": {"sizes_of_spin_moments_μB": {"Np": 0.89}, "net_spin_moment_μB_per_formula_unit": 0.95}, "without_it_on_the_same_k_points": {"sizes_of_spin_moments_μB": {"Np": 0.96}, "net_spin_moment_μB_per_formula_unit": 1.0}, "list_of_orders_from_another_structure_or_filling": [{"order": "spins opposed in none of the Np–Np pairs at 3.91 Å and all at 9.48 Å", "energy_meV_per_magnetic_atom": 0.0}, {"order": "parallel spins", "energy_meV_per_magnetic_atom": 0}, {"order": "spins opposed in half of the Np–Np pairs at 3.91 Å and all at 9.48 Å", "energy_meV_per_magnetic_atom": 3.8}, {"order": "spins opposed in all of the Np–Np pairs at 3.91 Å and none at 9.48 Å", "energy_meV_per_magnetic_atom": 8.8}]}, "structure": {"cell": {"a": 6.657, "b": 4.109, "c": 9.482, "beta": 90.72}, "sites": [["La", "4i", 0.3298, 0, 0.3356], ["Np", "2a", 0, 0, 0], ["O", "4i", 0.0097, 0, 0.7967], ["O", "4i", 0.3248, 0, 0.0527], ["O", "4i", 0.3296, 0, 0.5949]], "relaxed_in": "r²SCAN", "starting_structure": "a calculated one, made by putting other elements into a structure from the Materials Project or the Crystallography Open Database and relaxing it with the learned potential PET-OMat"}, "ground_state": {"method": "r²SCAN", "program": "dft", "energy_above_hull_meV_per_atom": 26}, "notes_on_the_results": {"notes": ["By their coarse meshes of k-points, the list's energies can be several meV off.", "The runs in the list of orders had another structure, spin state or filling of the orbitals than the ground state, so their energies don't measure the coupling of its spins.", "The crystal's relaxation began in space group P-3m1 with 9 atoms in the primitive cell, and didn't keep that symmetry.", "The magnetic order is undecided, since the lowest states are too close to rank with confidence. One of them has opposed spins and no net moment, and the values are for another.", "This is the lowest state found from 16 collinear starts. The list's distances and energies, per Np, are from rougher runs with fewer k-points, on one structure close to the final one. With the two compared states relaxed and with the full k-points, the best other state lies within 0.1 meV per Np of it. In the rougher runs, an opposed order at +3.8 meV per Np has a gap in r²SCAN that is 0.33 eV wider than parallel spins'.", "The starting structure's symmetry leaves electrons in a partly filled degenerate level, so strains that split it were tried too, and led to this state.", "Parallel spins gain 216 meV per Np on leaving the crystal's symmetry, under which the electrons share a degenerate level's orbitals equally. That comes from filling some of those orbitals rather than others, together with the distortion, and mostly from the filling if the atoms hardly move.", "Spin–orbit coupling, which the search of orders leaves out, splits an f shell's levels by itself, so the real crystal may gain nothing by distorting."]}}